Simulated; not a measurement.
{"formula": "Y2Co2Ga3", "space_group": "C2/m", "property": "magnetocrystalline anisotropy and orbital moments", "method": {"name": "r²SCAN with spin–orbit coupling, in the projected form, by second variation, summed by tetrahedra", "program": "dft", "known_error": "On 20 ferromagnetic metals in our tests, given their measured structures and orders, it had the measured easy direction for 16 and the anisotropy constant within a factor of two for 10, but another order can reverse its sign. r²SCAN has no unique form for spins that can tilt. On 60 random magnets with small cells, in the DFT code but with smearing, older PAW data and coarser k-meshes, the spin–orbit part in its multicollinear form, which we trust less, differed from the projected form's by a median of 21%, and had the other sign for 6. In the projected form, second variation came within 10% of self-consistent runs for 56 of the 58 of those that had both."}, "notes": ["The anisotropy is for 0 K, and includes the dipolar energy. We haven't tested the orbital moments against measurements.", "The remaining notes are on the crystal's structure and ground state.", "r²SCAN puts the magnetic metals Cr, Fe and Co too low in energy beside many of their compounds, so one that has been made can seem unstable, most of all where that element is among its competing phases.", "r²SCAN can give a metal moments that are too large, or that the real one lacks, and can choose the wrong order."], "caution": "The crystal's structure or ground state is in some doubt; see the notes after the results.", "structure": {"cell": {"a": 10.046, "b": 3.954, "c": 6.904, "beta": 116.62}, "sites": [["Y", "4i", 0.3567, 0, 0.2281], ["Co", "4i", 0.3699, 0, 0.8037], ["Ga", "2a", 0, 0, 0], ["Ga", "4i", 0.1452, 0, 0.4453]], "relaxed_in": "r²SCAN", "starting_structure": "a calculated one from the Alexandria database"}, "values": {"anisotropy_constant_MJ_per_m3": 0.11, "anisotropy_energy_meV_per_magnetic_atom": 0.042, "easy_axis": "[−0.12 −0.37 1]", "hard_axis": "[0.05 1 0.16]", "direction_is_clear_of_the_k_point_error": true, "orbital_moments_μB": {"spins along [−0.12 −0.37 1]": {"Y": 0.0, "Co": 0.063}, "spins along [1 −0.34 0.80]": {"Y": -0.004, "Co": 0.061}}}, "ground_state": {"method": "r²SCAN", "program": "dft", "energy_above_hull_meV_per_atom": 97, "magnetic_order": "antiferromagnetic"}, "notes_on_the_results": {"notes": ["In the calculated order, spins are opposed in all of the Co–Co pairs at 2.80 Å and in all at 3.95 Å. The real crystal's pattern can be another.", "Spin–orbit coupling is added to the collinear state by second variation. In r²SCAN the spin moments within atomic spheres are Y ±0.03, Co ±1.00 μB.", "The easiest direction is [−0.12 −0.37 1]. Spins along [1 −0.34 0.80] cost 0.042 meV per magnetic atom more, and along [0.05 1 0.16], the hardest, 0.058. The barrier between the first two is K = 0.110 MJ/m³, to within about 0.006 from the k-points and how they are summed. The order has less symmetry than the crystal, and this is for the domain whose spins are reversed by the shortest step along [110] and kept by that along [1 −1 0].", "In meV per magnetic atom, the energy along [1 −0.34 0.80] less that along [−0.12 −0.37 1] is made of +0.0397 from spin–orbit coupling in second variation with smearing, +0.0014 from removing the smearing and +0.0008 from the dipolar fields between the atoms (without a sample's shape). Half the change in each element's spin–orbit energy is Y +0.0149, Co +0.0250, Ga −0.0009. That splits what two elements cause together equally between them, and would add up to the first part if second order were exact.", "Orbital moments are means over a site's atoms, projected on orthogonalised (Löwdin) atomic orbitals, in second variation, and positive where parallel to the atom's spin.", "The dipolar part is summed over the spin density of the run without spin–orbit coupling. It leaves out each atom's field on itself, taking an atom to be all the points that lie nearest to it. With touching spheres as the atoms, it would be +0.000 meV per magnetic atom, in place of +0.001.", "In its projected form, r²SCAN sees the spin density only along the direction that is being tested, so a tilt of the spins away from that direction has no exchange field.", "The finest k-mesh has 1,400 points. The directions' energies are summed on it by tetrahedra, which have no smearing but converge more slowly with the k-mesh. The density, the spin and orbital moments and the elements' shares have a Gaussian smearing of 0.1 eV. The PAW data and the cutoff, of 561 eV, are the defaults of the DFT code.", "The remaining notes are on the crystal's structure and ground state.", "In its magnetic order, a distortion strains the crystal by up to 0.2% and shifts atoms by up to 0.01 Å, which is averaged out in the structure that is given."]}, "run_times": {"this_property": ["r²SCAN single point (14 atoms, 175 k-points, spin-polarised): 29 s on 16 vCPUs (Intel Xeon).", "NumPy and SciPy, dipolar sum over the spin density: 4 s on 16 vCPUs (Intel Xeon).", "r²SCAN single point with force-theorem magnetic anisotropy, continued from the converged state (14 atoms, 175 k-points, 1,400-point k-mesh for the non-self-consistent bands, spin-polarised): 6.8 min on 16 vCPUs (Intel Xeon).", "Together these used 2.0 vCPU-hours."]}}